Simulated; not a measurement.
{"formula": "Mg2Ga2Te5", "space_group": "P-3m1", "property": "orbital make-up of the electronic states", "method": {"name": "r²SCAN+rVV10, with Löwdin's projections of the states", "program": "our DFT code", "known_error": "In our tests on 61 crystals, our DFT code and VASP agreed within 0.05 eV on a centre and 1 point on a share nine times in ten, but another choice of orbitals often changes a share by 10 to 60% of itself, and typically moves a centre by 0.1 eV, or by 0.3 for an early metal's d and 0.7 for a metal's p."}, "notes": ["Our DFT code projects the states on free atoms' orbitals, made orthogonal by Löwdin's method, and our own script averages over energy, so counts and shares are approximate.", "A shell's centre is the mean energy of the middle 80% of its filled states, over all its element's atoms, and its marks are the means around their 10% and 90% points. Its count includes its share of the bonds, so a formally empty shell has one too.", "Energies are from the valence-band top, and states are counted down to −17 eV. A shell may have gaps between its marks, so its centre is a mean and needn't be a level. Weight in a distant band can pull a mark far out, and the centre too.", "The shares of the highest filled and the lowest empty state are means over any states that are degenerate with them. Those within 0.3 eV can differ, since a flatter band nearby can outweigh that state.", "The rest of the states lies in shells that aren't named, such as most elements' outer s, or in no orbital, as between the atoms. Most metals' empty p shells aren't projected on, so their neighbours' counts and shares take in part of that weight.", "These states are calculated without spin–orbit coupling, which would split Te 5p, and could mix or swap the make-up of the band edges.", "The remaining notes are on the crystal's structure and ground state.", "The ground state's two gaps alone don't show whether spin–orbit coupling has inverted the bands.", "With spin–orbit coupling a gap in r²SCAN+rVV10 is usually too narrow, unless the bands are inverted, so it needn't be nearer the real one than the gap without."], "caution": "The crystal's structure or ground state is in some doubt; see the notes after the results.", "structure": {"cell": {"a": 4.216, "c": 17.342}, "sites": [["Mg", "2d", "1/3", "2/3", 0.1], ["Ga", "2d", "1/3", "2/3", 0.6683], ["Te", "1a", 0, 0, 0], ["Te", "2d", "1/3", "2/3", 0.3998], ["Te", "2d", "1/3", "2/3", 0.814]], "relaxed_in": "r²SCAN+rVV10", "starting_structure": "a calculated one, made by putting other elements into a structure from the Materials Project or the Crystallography Open Database and relaxing it with the learned potential PET-OMat"}, "values": {"filled_shells": {"Ga 4s": {"electrons_per_atom": 1.2, "centre_eV": -7.36, "lower_mark_eV": -12.1, "upper_mark_eV": -4.8}, "Ga 4p": {"electrons_per_atom": 1.8, "centre_eV": null, "lower_mark_eV": null, "upper_mark_eV": -2.1}, "Te 5s": {"electrons_per_atom": 1.8, "centre_eV": -11.07, "lower_mark_eV": -12.2, "upper_mark_eV": -7.7}, "Te 5p": {"electrons_per_atom": 4.7, "centre_eV": -2.45, "lower_mark_eV": -5.0, "upper_mark_eV": -0.7}}, "shares_within_0.3_eV_of_the_valence_band_top_percent": {"Te 5p": 96, "Ga 4p": 1, "the rest": 2}, "shares_within_0.3_eV_of_the_conduction_band_bottom_percent": {"Te 5p": 39, "Ga 4s": 35, "Ga 4p": 9, "Te 5s": 8, "the rest": 10}, "shares_of_the_highest_filled_state_percent": {"Te 5p": 97, "Ga 4p": 1, "the rest": 2}, "shares_of_the_lowest_empty_state_percent": {"Ga 4s": 40, "Te 5s": 21, "Te 5p": 19, "Ga 4p": 15, "the rest": 4}}, "ground_state": {"method": "r²SCAN+rVV10", "program": "our DFT code", "energy_above_hull_meV_per_atom": 26, "magnetic_order": "none"}, "notes_on_the_results": {"notes": ["Part of Ga 4p lies far down, among the s bands, which pull its lower mark down to −11.7 eV, and can pull its centre too, which comes out at −5.08 eV, so neither is given as a value.", "The remaining notes are on the crystal's structure and ground state.", "In r²SCAN+rVV10, a gap as narrow as this crystal's is often half the real one, or less."]}, "run_times": {"this_property": ["Our DFT code, r²SCAN+rVV10 single point with density of states (9 atoms, 192 k-points, 900-point k-mesh for the density of states): 15 s on 16 vCPUs (AMD EPYC)."]}}